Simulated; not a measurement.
{"formula": "LuIr3B2", "space_group": "P6/mmm", "property": "surface energy and work function", "of": {"face": "(1 0 -1 0)", "terminations": ["LuIr, with B at 1.56 Å beneath it as cut", "B, with 2 Ir at 0.78 Å beneath it as cut"]}, "method": {"name": "r²SCAN on a slab", "program": "dft", "known_error": "In our r²SCAN tests, work functions were 0.2 eV too low on average and up to 0.7 (37 faces of 16 crystals), and five elements' mean surface energies within 21% of measurement; compounds' are untested."}, "notes": ["The surface stress is rough: in our test on one face of a metal, it went from 0.8 to 1.9 N/m with the mesh and the thickness.", "The cut breaks 23.8 Lu–Ir (3.12 Å), 17.8 Lu–B (3.13 Å), 11.9 Ir–B (2.20 Å) and 11.9 Ir–Ir (2.71 Å) bonds per nm², for the two new faces together.", "The slab's two sides differ, so its energy and stress are their means, and any pair of numbers is in the order of the terminations.", "The slab is bare and stoichiometric. A learned potential (PET-OMat) chose its cut and starting positions, from which r²SCAN relaxed it, with its middle held. A reconstruction may have been missed, and no other thickness was tried.", "The values leave out spin–orbit coupling."], "structure": {"cell": {"a": 5.418, "c": 3.107}, "sites": [["Lu", "1a", 0, 0, 0], ["Ir", "3g", 0.5, 0, 0.5], ["B", "2c", "1/3", "2/3", 0]], "relaxed_in": "r²SCAN", "starting_structure": "a calculated one from the Materials Project", "slab": {"atoms": 18, "thickness_A": 14.1, "surface_cell": {"a": 3.11, "b": 5.42, "gamma": 90.0}}}, "values": {"mean_surface_energy_J_per_m2": 2.26, "work_function_eV": [4.91, 5.32], "mean_tensile_surface_stress_averaged_over_directions_N_per_m": 1.2, "outer_atoms_move_out_from_slab_middle_A": [{"Lu": -0.26, "Ir": 0.07}, {"B": -0.51}]}, "ground_state": {"method": "r²SCAN", "program": "dft", "energy_above_hull_meV_per_atom": 14, "magnetic_order": "none"}, "run_times": {"this_property": ["The learned potential PET-OMat, first guess at the structure, which DFT may not use (6 atoms): 12 s on 4 vCPUs (AMD EPYC).", "The learned potential PET-OMat, screening and relaxations of candidate slabs, 3 runs (at most 112 atoms): from 38 s (1 face) to 4.6 min (11 faces) on 16 vCPUs, summing to 6.3 min.", "r²SCAN relaxation in a fixed cell, 6 runs (cell with vacuum): from 25 s (18 atoms, 84 k-points, 5 steps) to 2.6 min (72 atoms, 20 k-points, 7 steps) on 16 vCPUs (AMD EPYC), summing to 8.8 min.", "r²SCAN single point, 8 runs: from 20 s (12 atoms, 1,260 k-points) to 1.9 min (60 atoms, 60 k-points, cell with vacuum) on 16 vCPUs (AMD EPYC), summing to 8.2 min.", "r²SCAN single point, 3 runs (6 atoms): from 11 s (2,100 k-points) to 47 s (2,520 k-points) on 4 vCPUs (AMD EPYC), summing to 1.8 min.", "Together these used 6.3 vCPU-hours.", "These runs were for 6 cuts of its faces together."]}}